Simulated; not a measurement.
{"formula": "K3ClF6", "space_group": "P2_1/c", "property": "refractive index and optical absorption", "method": {"name": "r²SCAN by independent particles, moved to HSE06's gap, without excitons, local fields, phonons or spin–orbit coupling", "program": "dft", "known_error": "In our tests on 54 crystals with direct gaps over 1.2 eV, it missed the refractive index measured below the gap by 3% on average, while Abbe numbers were about a quarter too high, and absorption near the edge was often only half the measured."}, "notes": ["Local fields, which are strong in a molecule or a molecular ion, would lower the index most along its bonds, and can halve the birefringence.", "The onsets rest on HSE06's gap, which is too narrow in such halides, and leave out excitons, which lower a real edge and so take back part of that error. In our tests on five, that gap lay from 1.5 eV under the measured edge of absorption to 0.3 above it.", "Coordinates of k are in the reciprocal axes of the conventional cell.", "The remaining notes are on the crystal's structure and ground state.", "The gap of a halide in r²SCAN is typically 25 to 35% too narrow, by our tests."], "values": {"refractive_index_at_long_wavelengths": 1.51, "electronic_permittivity": 2.28, "refractive_index_at_589_nm": 1.53, "refractive_index_at_589_nm_by_polarisation": {"at 36° from c": 1.37, "along b": 1.6, "at 50° from a": 1.61}, "birefringence_at_long_wavelengths": 0.218, "birefringence_at_589_nm": 0.237, "abbe_number": 34, "onset_of_direct_absorption_at_1_per_μm_eV": 4.82, "onset_above_band_gap_eV": 0.03, "onset_of_direct_absorption_at_10_per_μm_eV": 4.9, "direct_absorption_at_589_nm_per_μm": 0, "efficiency_of_an_ideal_solar_cell_0.5_μm_thick_by_direct_absorption_percent": 0.0}, "structure": {"cell": {"a": 4.155, "b": 6.807, "c": 13.551, "beta": 104.02}, "sites": [["K", "2a", 0, 0, 0], ["K", "4e", 0.2062, 0.1556, 0.7318], ["Cl", "2d", 0.5, 0, 0.5], ["F", "4e", 0.1469, 0.1223, 0.418], ["F", "4e", 0.2336, 0.5149, 0.6886], ["F", "4e", 0.3936, 0.7289, 0.9297]], "relaxed_in": "r²SCAN", "starting_structure": "a calculated one from the Alexandria database"}, "ground_state": {"method": "r²SCAN", "program": "dft", "energy_above_hull_meV_per_atom": 39, "magnetic_order": "none"}, "notes_on_the_results": {"notes": ["Every transition is moved up by 1.49 eV, which makes the least direct gap 4.81 eV, as in HSE06. The band gap in HSE06 is 4.78 eV, and without phonons nothing is absorbed between the two.", "The transition across r²SCAN's least direct gap, at the zone-boundary point k = (0.5, 0, 0), is weak: its Kane energy 2|p|²/m is 0.02 eV, as a mean over polarisations. Several states lie at each end, and the Kane energy is summed over those at one end. The first transition at that point whose mean Kane energy is 1 eV or more lies 1.85 eV higher. But absorption is strong just above that gap, so the transition across the least direct gap doesn't describe the edge.", "The polarisations' onsets lie close together: their spread, from where one reaches 1 per μm to where all do, is 0.02 eV.", "Up to 12 eV, the mean ε₂, smoothed by 0.1 eV, has peaks of 1.3 at 5.1 eV, 6.5 at 6.9 eV, 0.50 at 7.4 eV and 5.8 at 9.0 eV."]}, "run_times": {"this_property": ["HSE06 single point with band energies (20 atoms, 20 k-points, bands at 6 k-points): 15 s on 16 vCPUs (Intel Xeon).", "r²SCAN single point with independent-particle optics (20 atoms, 48 k-points, 12-point k-mesh for the optics, 149 bands, k·p interpolation between the k-points): 78 s on 4 vCPUs (Intel Xeon).", "r²SCAN single point with independent-particle optics (20 atoms, 48 k-points, 1 k-point for the optics, 36 empty bands): 41 s on 4 vCPUs (Intel Xeon).", "Together these used 12 vCPU-minutes."]}}